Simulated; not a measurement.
{"formula": "CsNbBr3Cl3", "space_group": "R3m", "property": "band gap", "method": {"name": "HSE06, without phonons or spin–orbit coupling, but for the values that name the coupling", "program": "dft", "known_error": "We have no test on such crystals, and in our tests on other compounds of early transition metals HSE06 was usually wider than the measured gap, mostly an edge of absorption, by 0.4 to 1.0 eV."}, "notes": ["Coordinates of k are in the reciprocal axes of the conventional cell."], "structure": {"cell": {"a": 7.293, "c": 18.195}, "sites": [["Cs", "3a", 0, 0, 0], ["Nb", "3a", 0, 0, 0.2491], ["Br", "9b", 0.1706, 0.8294, 0.8348], ["Cl", "9b", 0.1534, 0.8466, 0.3239]], "relaxed_in": "r²SCAN+rVV10", "starting_structure": "a calculated one, made by putting other elements into a structure from the Materials Project or the Crystallography Open Database and relaxing it with the learned potential PET-OMat"}, "values": {"band_gap_eV": 2.48, "gap_type": "indirect", "valence_top_at": "Γ", "conduction_bottom_at": "zone-boundary point k = (0, 0.5, 1)", "least_direct_gap_eV": 2.52, "least_direct_gap_at": "Γ", "band_gap_with_spin_orbit_eV": 2.44}, "ground_state": {"method": "r²SCAN+rVV10", "program": "dft", "energy_above_hull_meV_per_atom": 37, "band_gap_eV": 1.77, "magnetic_order": "none"}, "notes_on_the_results": {"notes": ["The gap with spin–orbit coupling is HSE06's, less the 0.04 eV that the coupling takes from the gap in r²SCAN on this structure."]}, "run_times": {"this_property": ["HSE06 single point with band energies (8 atoms, 50 k-points, bands at 2 k-points): 18 s on 16 vCPUs (AMD EPYC).", "r²SCAN single point, 2 runs (8 atoms): 8 s (50 k-points) and 12 s (5×5×5 k-mesh) on 4 vCPUs (Intel Xeon).", "r²SCAN single point with band energies, 2 runs (8 atoms, 50 k-points): 7 s (bands at 8 k-points) and 14 s (bands at 33 k-points) on 4 vCPUs.", "r²SCAN+SOC single point with band energies (8 atoms, 50 k-points, with a search for the band edges over many further k-points): 19 s on 16 vCPUs (AMD EPYC).", "Together these used 13 vCPU-minutes.", "Of these, the runs added for a study of the band edges with spin–orbit coupling (methods run: r²SCAN, r²SCAN+SOC) used 7.8 vCPU-minutes.", "A calculation may also rest on runs that weren't added for it."]}}